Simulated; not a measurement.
{"formula": "Rb2KU2O7", "space_group": "Cmcm", "property": "effective masses", "method": {"name": "r²SCAN+U without spin–orbit coupling or phonons, as the bare bands' conductivity masses, averaged over each edge's carriers at 300 K", "program": "The DFT code and BoltzTraP2 26.3.1"}, "notes": ["A carrier's mass is the harmonic mean over directions.", "The distance to the next band is the least at one k-point, among the states within 0.1 eV of the edge.", "A density-of-states mass is that of one band with both spins which would hold as many carriers.", "The moments are held in their order, which a real crystal may have lost at 300 K. Another order, even of nearly the same energy, can halve or double a heavy mass.", "Values are capped at 50 mₑ. A heavier mass is only rough, and the interpolation's noise can make it far too light.", "These masses can depend strongly on the U, and with the same U two codes differed by a quarter in one of our tests. Real carriers in such a crystal may hop as small polarons, which are left out.", "In reality an actinide's 5f bands are much changed by spin–orbit coupling and by correlation, which are left out, so the figures for any edge that is made of them are only a rough guide.", "Coordinates of k are in the reciprocal axes of the conventional cell.", "The remaining notes are on the crystal's structure and ground state.", "The ground state's moments on uranium are the spins alone, without the orbital moments that spin–orbit coupling brings. The real moments on uranium, and their order, may be quite different, or they may vanish.", "In our tests on UO₂, CeO₂ and CeF₃, the gap in r²SCAN+U was about 1 to 3 eV too narrow (against the measured gaps in Chen and Kaltsoyannis, J. Phys. Chem. C 126, 11426, 2022; Lukens et al., Chemical Science, 2023; and Itoh et al., Journal of Luminescence, 2009).", "With spin–orbit coupling a gap in r²SCAN+U is usually too narrow, so it needn't be nearer the real one than the gap without.", "r²SCAN+U can choose the wrong magnetic order, or give one to a crystal that really has none.", "With a U, an order of the f orbitals can distort a crystal far more than it really does."], "caution": "Some of these results are doubtful; see the notes after them.", "values": {"electron_mass_mₑ": "over 50", "electron_masses_by_direction_mₑ": {"along c": "over 50", "along a": "over 50", "along b": "over 50"}, "electron_density_of_states_mass_mₑ": 32, "effective_density_of_conduction_states_at_300_K_per_cm3": 4.5e+21, "conduction_bottom_at": "zone-boundary point k = (0, 1, 0)", "distance_to_the_next_conduction_band_of_its_spin_eV": 0.0, "distance_to_the_conduction_bottom_of_the_other_spin_eV": 0.04, "hole_mass_mₑ": "over 50", "hole_masses_by_direction_mₑ": {"along c": "over 50", "along a": "over 50", "along b": "over 50"}, "hole_density_of_states_mass_mₑ": 29, "effective_density_of_valence_states_at_300_K_per_cm3": 4e+21, "valence_top_at": "zone-boundary point k = (0.5, 0.5, 0.5)", "distance_to_the_next_valence_band_of_its_spin_eV": 0.0, "distance_to_the_valence_top_of_the_other_spin_eV": 0.91}, "structure": {"cell": {"a": 6.122, "b": 22.655, "c": 6.122}, "sites": [["Rb", "4c", 0, 0.0587, 0.25], ["Rb", "4c", 0, 0.4415, 0.25], ["K", "4c", 0, 0.25, 0.25], ["U", "4c", 0, 0.6548, 0.25], ["U", "4c", 0, 0.8438, 0.25], ["O", "4c", 0, 0.5678, 0.25], ["O", "4c", 0, 0.752, 0.25], ["O", "4c", 0, 0.9299, 0.25], ["O", "16h", 0.2456, 0.1579, 0.5041]], "relaxed_in": "r²SCAN+U (U = 1 eV on uranium)", "starting_structure": "a calculated one from the Alexandria database"}, "ground_state": {"method": "r²SCAN+U", "program": "dft", "energy_above_hull_meV_per_atom": 27, "magnetic_order": "ferromagnetic"}, "notes_on_the_results": {"notes": ["Electrons, whose edge lies at the zone-boundary point k = (0, 1, 0): 1900 mₑ along c, 2200 along a and 20000 along b, with a harmonic mean of 2900. Their density-of-states mass, that of one band with both spins which would hold as many carriers as all their valleys do, is 32.0 mₑ. At the edge's own wavevector, the next band of its spin lies 0.01 eV higher. Among the states within 0.1 eV of the edge, that vertical distance falls to zero. The other spin's edge lies about 0.04 eV higher.", "Holes, whose edge lies at the zone-boundary point k = (0.5, 0.5, 0.5): 2000 mₑ along c, 2000 along a and over 100000 along b, with a harmonic mean of 3000. Their density-of-states mass, that of one band with both spins which would hold as many carriers as all their valleys do, is 29.5 mₑ. Two bands of one spin meet at the edge, to within 5 meV. The other spin's edge lies about 0.91 eV lower.", "The gap of these bands, 1.39 eV, is well under HSE06's, 2.82, so their edges may be other states than the real ones, or have other shapes.", "The remaining notes are on the crystal's structure and ground state.", "The crystal's structure is within 0.1 Å of space group I4/mmm.", "The crystal's relaxation began in space group I4/mmm with 12 atoms in the primitive cell, and didn't keep that symmetry."], "on_the_method": {"known_error": "We have no test on magnets or on bands as narrow as its electrons' and holes', whose masses depend strongly on the functional and the U, and whose real carriers often hop as small polarons."}}, "run_times": {"this_property": ["r²SCAN+U single point with band energies, 4 runs (24 atoms, 100 k-points, spin-polarised): from 38 s (bands at 40 k-points) to 6.0 min (bands at 320 k-points) on 16 vCPUs, summing to 12 min.", "BoltzTraP2, band interpolation and Boltzmann transport (24 atoms, 14 bands, 35 irreducible k-points): 4 s on 4 vCPUs (AMD EPYC).", "Together these used 3.2 vCPU-hours."]}}